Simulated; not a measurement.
{"formula": "La5Zn2Ga5", "space_group": "C2/m", "property": "relaxed structure and formation energy", "method": {"name": "r²SCAN", "program": "dft", "known_error": "On alloys and other crystals with few anions or none in our tests, it missed measured formation enthalpies by 0.05 eV per atom and volumes by 1.5% on average. Its competing phases and elements may have used any of our builds. Put on one zero, their energies agreed within 0.13 meV per atom in nine of ten, but about one magnetic run in fifty ended in another state."}, "notes": ["A learned potential took the relaxation's first steps, and DFT finished it. No distortion of lower symmetry was looked for, except any that an order of spins or orbitals brings, so the crystal may be unstable against one.", "The hull is built from a list of measured and predicted phases of these elements, in the same method. Most of those were relaxed by a learned potential and then loosely by DFT, which in a few left the potential's cell as it was.", "The states at the Fermi level are averaged over about 0.1 eV.", "A label such as La1 counts that element's sites, in the structure's order.", "The formation energy is relative to double hcp La, hcp Zn and α-Ga.", "Our list of phases has no other structure of this formula, so none was compared."], "values": {"formation_energy_eV_per_atom": -0.575, "energy_above_hull_meV_per_atom": 83, "cohesive_energy_eV_per_atom": 3.64, "band_gap_eV": 0.0, "states_at_fermi_level_per_eV_per_atom": 0.57, "unenhanced_sommerfeld_coefficient_mJ_per_K2_per_mol_of_atoms": 1.33, "density_g_per_cm3": 6.37, "volume_Å3_per_atom": 25.52, "magnetic_order": "none", "dimensions_of_bonding": 3, "is_polar": false, "nearest_neighbours_Å": {"Zn–Ga": 2.58, "Ga–Ga": 2.62, "La–Zn": 3.12, "La–Ga": 3.13}, "neighbours": {"La1": "4 Zn at 3.15 Å, 6 Ga (4 at 3.17 and 2 at 3.40 Å) and 2 La at 3.99 Å", "La2": "7 Ga at 3.16 to 3.38 Å, 2 La at 3.19 and 3.99 Å and 3 Zn (1 at 3.26 and 2 at 3.34 Å)", "La3": "1 Zn at 3.12 Å, 7 Ga at 3.13 to 3.52 Å and 1 La at 3.19 Å", "Zn": "3 Ga (2 at 2.58 and 1 at 2.64 Å) and 6 La at 3.12 to 3.34 Å", "Ga1": "2 Ga at 2.62 Å (180° apart) and 8 La (4 at 3.38 and 4 at 3.52 Å)", "Ga2": "2 Zn at 2.58 Å, 1 Ga at 2.62 Å and 6 La at 3.16 to 3.40 Å", "Ga3": "1 Zn at 2.64 Å and 7 La at 3.13 to 3.34 Å"}, "lowest_mixture_of_other_formulas": [{"formula": "LaGa", "space_group": "Cmcm", "share_of_atoms": 0.5, "formation_energy_eV_per_atom": -0.69, "structure_is_from": "the Materials Project"}, {"formula": "LaZnGa", "space_group": "P6_3mc", "share_of_atoms": 0.5, "formation_energy_eV_per_atom": -0.627, "structure_is_by_analogy": true}], "energy_above_that_mixture_meV_per_atom": 83}, "structure": {"cell": {"a": 15.606, "b": 4.383, "c": 11.498, "beta": 128.86}, "sites": [["La", "2a", 0, 0, 0], ["La", "4i", 0.2987, 0, 0.3991], ["La", "4i", 0.3693, 0, 0.1923], ["Zn", "4i", 0.4068, 0, 0.7504], ["Ga", "2c", 0, 0, 0.5], ["Ga", "4i", 0.0722, 0, 0.3472], ["Ga", "4i", 0.3154, 0, 0.8804]], "relaxed_in": "r²SCAN", "before_relaxation": {"source": "a calculated one from the Alexandria database", "space_group": "C2/m", "cell": {"a": 15.632, "b": 4.44, "c": 11.6, "beta": 130.15}, "sites": [["La", "2a", 0, 0, 0], ["La", "4i", 0.2999, 0, 0.3999], ["La", "4i", 0.3691, 0, 0.1926], ["Zn", "4i", 0.4061, 0, 0.7517], ["Ga", "2c", 0, 0, 0.5], ["Ga", "4i", 0.0736, 0, 0.3475], ["Ga", "4i", 0.3136, 0, 0.8805]]}}, "notes_on_the_results": {"notes": ["No lower state came from starting with parallel or opposed spins."]}, "run_times": {"relaxation_and_ground_state": ["The learned potential PET-MAD, first guess at the structure, which DFT may not use (12 atoms): 10 s on 4 vCPUs (Intel Xeon).", "r²SCAN single point, 2 runs (12 atoms): 10 s (120 k-points, light settings) and 39 s (30 k-points, spin-polarised) on 4 vCPUs (AMD EPYC).", "r²SCAN single point, 10 runs: from 9 s (12 atoms, 120 k-points, spin-polarised, light settings) to 18 s (24 atoms, 80 k-points, spin-polarised, light settings) on 16 vCPUs, summing to 2.1 min.", "r²SCAN relaxation (12 atoms, 160 k-points, 7 steps): 18 s on 16 vCPUs (AMD EPYC).", "r²SCAN single point with band energies (12 atoms, 160 k-points, bands at 225 k-points): 26 s on 16 vCPUs (Intel Xeon).", "Together these used 49 vCPU-minutes."]}}